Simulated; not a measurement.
{"formula": "Na5Al(PO4)2F2", "space_group": "P-3", "property": "lattice thermal conductivity", "of": {"temperature_K": 300}, "method": {"name": "the phonons' Boltzmann equation with three-phonon, four-phonon and isotope scattering, and wave-like tunnelling between branches, on forces from r²SCAN", "program": "The DFT code, phono3py 4.13 and FourPhonon 1.3, with our own scripts for the force constants", "known_error": "In our test of r²SCAN near 300 K on 7 crystals with such strongly damped phonons, it was typically a factor of 1.4 from the measured value, and mostly too low."}, "notes": ["The crystal is taken as perfectly ordered, and any mixing of its elements on one kind of site, as in a solid solution, would usually lower the conductivity, and greatly if their masses differ widely.", "The conductivity is a mean over directions, for the perfect lattice as it is at 0 K, whether or not that survives to this temperature.", "The force constants were fitted to the forces in 48 randomly displaced supercells, with Born charges found by perturbation theory with r²SCAN.", "The strongest bonds set the cubic forces' share, which says little of a loosely held atom.", "The carriers' medians are weighted by the heat that each mode carries, and that of the free path needn't be the product of the other two. These medians follow whichever modes still carry the heat, so more scattering can raise them.", "Branches are counted from the lowest at each wavevector.", "The phonons' mesh has 63 wavevectors, and a listed mode's share of the heat is that of all its equivalent wavevectors together. The modes nearest Γ also stand for the longer waves that the mesh misses, so their shares, and those of the lowest frequencies, depend on the mesh. The four-phonon rates are sampled at random, so the lifetime and share of a mode that is scattered mostly that way can be far off.", "Tunnelling between branches is in the conductivity, and is left out of the shares of the heat and of the medians.", "An element's sites are numbered in the order in which the structure lists them.", "Wavevectors q are in the reciprocal axes of the conventional cell.", "The remaining notes are on the crystal's structure and ground state.", "The gap in r²SCAN is typically 20 to 30% too narrow, by our tests."], "caution": "Some of these results are doubtful; see the notes after them.", "values": {"conductivity_W_per_m_K": 1.3, "conductivity_by_axis_W_per_m_K": {"a": 1.3, "b": 1.3, "c": 1.4}, "isotopically_pure_conductivity_W_per_m_K": 1.3, "conductivity_in_100_nm_grains_W_per_m_K": 1.3, "frequency_below_which_heat_is_carried_in_100_nm_grains_cm-1": {"50%": 53, "90%": 255}, "percent_of_heat_by_the_lowest_three_branches_in_100_nm_grains": 63, "lattice_thermal_diffusivity_mm2_per_s": 0.5, "isochoric_heat_capacity_MJ_per_m3_K": 2.63, "heat_carriers": {"median_free_path_nm": 8.3, "median_speed_km_per_s": 3.1, "median_lifetime_ps": 2.6, "percent_of_heat_capacity_that_carries_half_the_heat": 0.48}, "frequency_below_which_heat_is_carried_cm-1": {"50%": 53, "90%": 235}, "percent_of_heat_by_frequency_cm-1": {"0 to 50": 36, "50 to 100": 38, "100 to 150": 9, "150 to 200": 5, "200 to 250": 3, "250 to 300": 2, "300 to 350": 1, "350 to 400": 1, "400 to 450": 1, "450 to 500": 1, "over 500": 4}, "percent_of_heat_by_branch": {"1": 28, "2": 32, "3": 6, "4": 1, "5": 1, "6": 2, "7 to 162": 30}, "modes_that_carry_the_most_heat": [{"branch": 2, "at": "q = (1/3, 0, 0)", "equivalent_wavevectors": 6, "frequency_cm-1": 50, "speed_km_per_s": 3.6, "lifetime_ps": 3.7, "percent_of_heat": 11.6}, {"branch": 1, "at": "q = (1/3, 0, 0)", "equivalent_wavevectors": 6, "frequency_cm-1": 42, "speed_km_per_s": 3.0, "lifetime_ps": 3.8, "percent_of_heat": 8.5}, {"branch": 2, "at": "q = (0, 1/3, 1/7)", "equivalent_wavevectors": 6, "frequency_cm-1": 55, "speed_km_per_s": 3.4, "lifetime_ps": 3.0, "percent_of_heat": 6.5}, {"branch": 1, "at": "q = (1/3, 0, 1/7)", "equivalent_wavevectors": 6, "frequency_cm-1": 51, "speed_km_per_s": 3.3, "lifetime_ps": 3.0, "percent_of_heat": 6.3}, {"branch": 3, "at": "q = (0, 0, 1/7)", "equivalent_wavevectors": 2, "frequency_cm-1": 46, "speed_km_per_s": 6.0, "lifetime_ps": 3.7, "percent_of_heat": 5.5}, {"branch": 1, "at": "q = (0, 1/3, 1/7)", "equivalent_wavevectors": 6, "frequency_cm-1": 51, "speed_km_per_s": 3.3, "lifetime_ps": 2.6, "percent_of_heat": 5.3}, {"branch": 2, "at": "q = (1/3, 0, 1/7)", "equivalent_wavevectors": 6, "frequency_cm-1": 53, "speed_km_per_s": 3.2, "lifetime_ps": 2.5, "percent_of_heat": 5.0}, {"branch": 1, "at": "q = (0, 0, 1/7)", "equivalent_wavevectors": 2, "frequency_cm-1": 28, "speed_km_per_s": 3.7, "lifetime_ps": 8.7, "percent_of_heat": 5.0}], "heat_capacity_weighted_anharmonic_linewidth_percent_of_frequency": 4.8, "cubic_forces_at_classical_thermal_displacements_percent_of_harmonic": 14, "four_phonon_percent_of_heat_carrying_phonons_scattering": 15, "tunnelling_percent_of_conductivity": 57}, "structure": {"cell": {"a": 10.439, "c": 6.58}, "sites": [["Na", "1a", 0, 0, 0], ["Na", "1b", 0, 0, 0.5], ["Na", "2d", "1/3", "2/3", 0.0862], ["Na", "2d", "1/3", "2/3", 0.5249], ["Na", "3e", 0.5, 0, 0], ["Na", "6g", 0.1452, 0.3152, 0.2666], ["Al", "3f", 0.5, 0, 0.5], ["P", "6g", 0.1843, 0.3705, 0.75], ["O", "6g", 0.0787, 0.6498, 0.7018], ["O", "6g", 0.0975, 0.201, 0.7436], ["O", "6g", 0.1277, 0.4316, 0.5782], ["O", "6g", 0.1746, 0.4316, 0.9562], ["F", "6g", 0.1376, 0.6176, 0.3105]], "relaxed_in": "r²SCAN", "starting_structure": "a calculated one from the Materials Project"}, "ground_state": {"method": "r²SCAN", "program": "dft", "energy_above_hull_meV_per_atom": 0, "magnetic_order": "none"}, "notes_on_the_results": {"notes": ["The conductivity would be 9% higher without four-phonon scattering, and 2% higher in the relaxation-time approximation.", "Our own correction for the longest sound waves, which phono3py's mesh samples poorly, gives 8% of the conductivity.", "The grains' walls are taken to scatter every phonon. The conductivity in grains includes 0.75 W/(m K) of tunnelling, which was calculated again with the walls' scattering added to the modes' widths.", "Tunnelling isn't calculated again for the mean values without four-phonon scattering and with one isotope of each element, but is held at 0.75 W/(m K).", "By the fitted force constants, the lowest optical mode at Γ is 83 cm⁻¹, moving the atoms mostly perpendicular to c, with 79% of its kinetic energy on O (30% on O2 and 24% on O1) and 14% on Na; and the lowest mode of the waves that double the cell, at M, is 56 cm⁻¹, with 33% of its kinetic energy on O (11% on O3 and 10% on O4), 33% on Na (11% on Na6), 15% on P and 12% on F. A mode can be low because its atoms are heavy, so these shares needn't show which atom is held most loosely.", "At 300 K its phonons are strongly damped. Heat then also shifts their frequencies, which is left out, and can change the value by a third or more.", "A separate calculation of its harmonic spectrum, by frozen waves, found no imaginary mode at its own wavevectors."]}, "run_times": {"this_property": ["Drawing of randomly displaced supercells: 5 s on 4 vCPUs (AMD EPYC).", "r²SCAN single point, 52 runs: from 9 s (162 atoms, 2 k-points) to 2.0 min (270 atoms, 2 k-points) on 16 vCPUs, summing to 34 min.", "r²SCAN DFPT permittivity and Born charges with their ground state (54 atoms, 18 k-points, further k-points of its own for the field's response): 69 s on 16 vCPUs (Intel Xeon).", "phono3py and FourPhonon, phonon Boltzmann transport with three-phonon scattering and randomly sampled four-phonon processes, after a fit of force constants to given forces (54 atoms, 63 three-phonon q-points): 15 min on 16 vCPUs (Intel Xeon).", "Together these used 13 vCPU-hours."]}}